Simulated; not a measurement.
{"material": "amorphous SiO₂/largely crystalline HfO₂ with an oxide layer of Sr, at 3.6×10¹⁴ cations/cm²", "family": "thinner and thicker dipole layers between amorphous silica and largely crystalline hafnia", "design": {"dopant": "Sr", "codopant": null, "share": 50, "cations": 4}, "added_cations_1e14_per_cm2": {"Sr": 3.63}, "method": "Learned potentials made this structure. NEP89 quenched the two films, and PET-MAD relaxed them, and then, with every mass set to 25 u, melted the middle of the stack at 5000 K, held it at 3200 K for 4.5 ps, cooled it to 1400 K in 9 ps and then to 100 K, and relaxed it. r²SCAN at 500 eV (PAW, Γ point, dipole correction) then relaxed it for up to 12 steps, towards 0.12 eV/Å. Atoms tagged 0 stayed where the potentials put them, and those tagged 2 moved as one body. The undoped stacks' and crystalline oxides' values were calculated beforehand in the DFT code, with the same PAW files. A threshold shift is the vacuum step of a blank, which is the same stack with a layer of HfO₂, less this stack's. The blank's layer has as many cations as this one. What HSE06 adds to the blank is taken from a blank with eight. No cell was tested for whether bonds still join the silica to the hafnia.", "check_against_measurements": "At this dose the method failed its check. With La, Al and Y, mean shifts from the blank were 0.165 V off, where predicting no shift gives 0.166, though the three came out in the measured order. From the stack with no layer, which wasn't the check's zero, they were 0.05 V off. The measured values were interpolated or scaled from other doses, and the other elements and quantities are unchecked at this one. Measured with Sr alone, in other stacks: the most negative of five caps of unknown dose (Kirsch et al., Applied Physics Letters, 2008), whose shifts were 0.25 to 0.6 V in size (Sivasubramani et al., VLSI Symposium 2007).", "limits": "There is no silicon channel, gate metal or fixed charge, and the layer was put at the interface by hand. The potentials have no explicit long-range electrostatics. PET-MAD's energies favour large dipoles more than r²SCAN's do, so it probably exaggerates differences between layers. The slab's free faces can set its gap. The melt's height is fixed by an assumed volume for each oxide, which the added thickness mostly repeats.", "note": "This is one small glass. Its step scatters from glass to glass by 0.6 to 1.2 V, depending on the layer, so only the mean of many is a prediction. A state's shares are as the DFT code divides it among the atoms, and another division would give other shares.", "zero_of_the_shifts": "The blank only adds HfO₂ to HfO₂, which should shift nothing, yet its vacuum step lies 0.21 ± 0.05 V from that of the stack with no layer, for an unknown cause. So the zero of these shifts is unsure by about that much, and those from the blank were mostly more negative than the measured ones.", "threshold_shift_of_all_cells_V": {"mean": -0.639, "standard_error": 0.076, "cells": 128, "mean_from_the_stack_with_no_layer": -0.425}, "r2SCAN": {"vacuum_step_hafnia_less_silica_eV": -0.443, "slab_gap_eV": 3.966, "highest_filled_state_shares": {"O": 0.95, "Si": 0.0, "Hf": 0.05, "Sr": 0.0}, "lowest_empty_state_shares": {"O": 0.62, "Si": 0.14, "Hf": 0.09, "Sr": 0.15}, "threshold_shift_V": -0.556, "largest_force_left_eV_per_angstrom": 0.065, "dopants": {"Sr": {"effective_coordination_number": 4.88, "oxygen_bond_angstrom": 2.515, "share_of_its_oxygens_on_Si": 0.39, "share_of_its_oxygens_on_Hf": 0.78}}, "Si_O_Si_bridges": 45, "oxygens_on_one_Si": 6, "O_O_bonds": 0}, "structure_from_the_learned_potentials": {"cell_angstrom": [10.5, 10.5, 28.0], "elements": "O O Si O O O O Si Si O O Si O O O Si O O Si Si Si O O Si O O O Si O O Si Si O O O O O Si Si O O O Si Si O O Si O O Si O O O O O O O O O Si O Si Si O O O O Si Si O O Si O Hf O Hf O Hf Hf O O Hf Hf O O O O Hf O O O O O O O Hf O Hf O Hf O Hf O O Hf O O Hf O O O Hf O Hf O O O O O Hf O O O Hf O O O O Hf Hf O Hf Hf Hf O O O Hf O O O O O Hf O Sr Sr O Sr Sr O O", "tags": "01110100010100111001001000001100110001001010111011101010000110101111011111221112112122221122211211111212211122222222111112111212122112122221122211111111", "positions_angstrom": [[2.293, 9.936, 7.279], [7.636, 0.656, 10.31], [5.261, 7.588, 12.077], [2.823, 5.356, 10.846], [10.026, 10.475, 7.484], [6.989, 5.318, 10.716], [7.614, 9.796, 6.176], [3.198, 8.731, 6.685], [0.568, 2.601, 8.752], [1.804, 2.418, 12.482], [9.346, 1.275, 5.388], [4.08, 10.379, 11.754], [1.461, 1.271, 8.76], [9.196, 4.045, 5.519], [5.708, 2.962, 15.3], [6.748, 6.628, 9.732], [6.584, 6.885, 12.781], [6.15, 9.936, 8.331], [1.002, 10.329, 8.179], [8.494, 3.072, 13.249], [3.392, 6.002, 7.561], [3.493, 7.612, 7.838], [9.055, 6.316, 12.101], [0.441, 7.893, 5.885], [5.853, 1.203, 6.37], [0.282, 7.858, 7.526], [1.754, 5.787, 7.628], [6.083, 5.442, 6.827], [7.564, 4.529, 13.356], [4.924, 0.171, 10.42], [0.398, 6.431, 8.337], [9.341, 2.633, 6.308], [8.163, 7.485, 9.945], [3.724, 2.964, 10.672], [2.081, 8.043, 5.613], [0.166, 2.857, 7.21], [4.703, 9.292, 6.203], [3.006, 4.152, 9.814], [6.062, 10.117, 6.715], [10.09, 9.16, 5.304], [1.623, 5.726, 13.241], [6.029, 2.026, 8.83], [2.601, 6.304, 12.108], [9.2, 10.286, 6.079], [1.055, 9.352, 9.484], [1.5, 3.757, 9.364], [1.363, 9.011, 11.008], [9.614, 5.577, 7.741], [9.844, 0.684, 11.822], [3.416, 2.637, 12.262], [9.733, 2.293, 9.611], [6.267, 6.156, 8.27], [4.098, 6.649, 12.733], [4.55, 5.86, 6.36], [2.456, 10.12, 11.599], [10.116, 6.56, 5.373], [7.469, 5.895, 6.054], [5.995, 3.833, 6.831], [8.076, 2.392, 7.288], [6.222, 0.567, 9.522], [4.864, 9.118, 12.487], [9.087, 5.544, 6.164], [8.957, 1.542, 10.842], [3.85, 4.76, 8.531], [10.333, 8.544, 11.546], [2.202, 7.696, 11.404], [5.543, 7.473, 10.477], [9.536, 7.292, 10.856], [6.465, 2.39, 7.313], [8.379, 2.864, 11.66], [0.156, 6.553, 9.917], [7.553, 5.68, 12.185], [6.658, 7.086, 18.526], [8.101, 0.674, 18.517], [4.611, 0.622, 20.687], [8.103, 1.884, 22.266], [10.14, 8.49, 15.209], [10.089, 8.794, 17.15], [1.498, 3.773, 13.882], [6.349, 3.035, 22.695], [4.652, 4.786, 16.991], [6.384, 8.469, 17.036], [9.849, 4.47, 21.164], [6.452, 1.931, 18.946], [4.61, 5.872, 20.682], [9.856, 0.594, 22.64], [1.099, 0.627, 20.683], [4.605, 7.132, 22.263], [2.867, 5.141, 18.921], [6.277, 9.837, 18.972], [9.858, 8.285, 22.693], [8.106, 8.6, 20.88], [4.607, 8.599, 20.875], [6.277, 4.62, 19.053], [7.69, 4.62, 16.843], [4.603, 1.884, 22.266], [9.636, 1.881, 18.473], [4.763, 6.085, 18.55], [8.148, 9.605, 17.067], [6.362, 1.214, 15.204], [1.951, 2.534, 18.447], [1.1, 1.885, 22.265], [9.442, 6.846, 17.54], [1.1, 3.351, 20.873], [1.102, 7.135, 22.26], [2.158, 2.846, 15.436], [4.45, 7.647, 17.386], [0.951, 5.965, 18.402], [6.359, 0.594, 22.638], [4.602, 3.346, 20.871], [2.852, 5.842, 22.625], [9.855, 9.722, 21.167], [8.098, 5.878, 20.683], [2.851, 4.465, 21.161], [8.1, 3.35, 20.875], [1.094, 5.875, 20.68], [3.677, 3.859, 13.276], [1.3, 7.835, 17.869], [2.95, 10.274, 18.866], [8.129, 5.652, 18.49], [6.832, 7.29, 15.591], [2.853, 8.282, 22.691], [7.913, 1.713, 13.957], [2.802, 3.643, 17.142], [9.882, 4.799, 19.086], [6.353, 5.842, 22.639], [1.369, 5.079, 16.704], [6.353, 8.284, 22.696], [4.772, 0.667, 18.621], [6.358, 9.717, 21.169], [8.111, 0.627, 20.684], [0.859, 0.938, 18.578], [6.229, 3.289, 17.41], [6.351, 4.469, 21.166], [4.387, 2.222, 17.441], [9.85, 3.036, 22.693], [2.853, 0.593, 22.633], [8.104, 7.132, 22.267], [2.852, 3.034, 22.691], [4.221, 1.232, 12.674], [9.839, 9.855, 19.057], [1.105, 8.602, 20.869], [9.849, 5.843, 22.635], [2.856, 9.718, 21.166], [0.786, 10.477, 16.799], [9.084, 6.27, 15.146], [2.848, 9.158, 16.6], [9.934, 3.482, 13.883], [10.15, 0.161, 14.058], [5.35, 5.33, 14.691], [7.441, 1.654, 16.712], [5.308, 10.237, 16.329]]}, "structure_after_r2SCAN": {"cell_angstrom": [10.5, 10.5, 28.0], "elements": "O O Si O O O O Si Si O O Si O O O Si O O Si Si Si O O Si O O O Si O O Si Si O O O O O Si Si O O O Si Si O O Si O O Si O O O O O O O O O Si O Si Si O O O O Si Si O O Si O Hf O Hf O Hf Hf O O Hf Hf O O O O Hf O O O O O O O Hf O Hf O Hf O Hf O O Hf O O Hf O O O Hf O Hf O O O O O Hf O O O Hf O O O O Hf Hf O Hf Hf Hf O O O Hf O O O O O Hf O Sr Sr O Sr Sr O O", "tags": "01110100010100111001001000001100110001001010111011101010000110101111011111221112112122221122211211111212211122222222111112111212122112122221122211111111", "positions_angstrom": [[2.293, 9.936, 7.279], [7.629, 0.643, 10.285], [5.262, 7.727, 12.022], [2.784, 5.432, 10.758], [10.026, 10.475, 7.484], [6.927, 5.428, 10.711], [7.614, 9.796, 6.176], [3.198, 8.731, 6.685], [0.568, 2.601, 8.752], [1.725, 2.45, 12.457], [9.346, 1.275, 5.388], [4.037, 10.483, 11.744], [1.461, 1.271, 8.76], [9.196, 4.045, 5.519], [5.256, 3.298, 15.312], [6.747, 6.715, 9.701], [6.594, 7.062, 12.76], [6.15, 9.936, 8.331], [1.002, 10.329, 8.179], [8.295, 3.196, 13.164], [3.392, 6.002, 7.561], [3.493, 7.612, 7.838], [9.024, 6.394, 12.063], [0.441, 7.893, 5.885], [5.853, 1.203, 6.37], [0.282, 7.858, 7.526], [1.754, 5.787, 7.628], [6.083, 5.442, 6.827], [7.454, 4.672, 13.316], [4.895, 0.242, 10.411], [0.398, 6.431, 8.337], [9.341, 2.633, 6.308], [8.184, 7.538, 9.877], [3.675, 2.991, 10.658], [2.081, 8.043, 5.613], [0.166, 2.857, 7.21], [4.703, 9.292, 6.203], [2.981, 4.175, 9.797], [6.062, 10.117, 6.715], [10.09, 9.16, 5.304], [1.571, 5.919, 13.123], [6.029, 2.026, 8.83], [2.602, 6.407, 12.002], [9.2, 10.286, 6.079], [1.028, 9.372, 9.473], [1.478, 3.778, 9.345], [1.345, 9.096, 11.007], [9.614, 5.577, 7.741], [9.726, 0.787, 11.898], [3.323, 2.714, 12.25], [9.734, 2.305, 9.628], [6.267, 6.156, 8.27], [4.107, 6.737, 12.613], [4.55, 5.86, 6.36], [2.418, 10.222, 11.584], [10.116, 6.56, 5.373], [7.469, 5.895, 6.054], [5.995, 3.833, 6.831], [8.076, 2.392, 7.288], [6.211, 0.572, 9.52], [4.826, 9.225, 12.465], [9.087, 5.544, 6.164], [8.885, 1.597, 10.846], [3.85, 4.76, 8.531], [10.331, 8.593, 11.517], [2.247, 7.803, 11.296], [5.57, 7.617, 10.425], [9.539, 7.351, 10.822], [6.465, 2.39, 7.313], [8.193, 2.918, 11.581], [0.153, 6.567, 9.912], [7.506, 5.813, 12.162], [6.143, 7.593, 18.501], [7.59, 1.188, 18.519], [4.076, 1.16, 20.669], [7.568, 2.422, 22.248], [9.697, 8.939, 15.243], [9.56, 9.305, 17.176], [1.312, 3.964, 13.675], [5.814, 3.573, 22.677], [4.149, 5.332, 16.931], [5.861, 8.985, 17.054], [9.314, 5.007, 21.146], [5.934, 2.429, 18.932], [4.075, 6.41, 20.664], [9.321, 1.131, 22.622], [0.564, 1.165, 20.665], [4.07, 7.669, 22.245], [2.348, 5.665, 18.895], [5.77, 10.35, 18.972], [9.323, 8.822, 22.675], [7.571, 9.138, 20.862], [4.072, 9.136, 20.857], [5.751, 5.128, 19.026], [7.117, 5.178, 16.775], [4.068, 2.422, 22.248], [9.12, 2.394, 18.522], [4.245, 6.598, 18.528], [7.617, 10.141, 17.002], [6.023, 1.599, 15.257], [1.361, 3.093, 18.361], [0.565, 2.422, 22.247], [8.891, 7.374, 17.538], [0.565, 3.889, 20.856], [0.567, 7.673, 22.242], [1.83, 3.357, 15.388], [3.928, 8.202, 17.431], [0.41, 6.483, 18.407], [5.824, 1.132, 22.62], [4.068, 3.884, 20.853], [2.317, 6.38, 22.608], [9.32, 10.259, 21.149], [7.563, 6.415, 20.665], [2.316, 5.003, 21.143], [7.565, 3.888, 20.858], [0.559, 6.413, 20.662], [3.527, 4.008, 13.17], [0.757, 8.363, 17.903], [2.41, 10.82, 18.839], [7.59, 6.148, 18.471], [6.287, 7.841, 15.561], [2.318, 8.82, 22.674], [7.609, 1.966, 13.976], [2.284, 4.222, 17.126], [9.339, 5.321, 19.065], [5.818, 6.38, 22.621], [0.823, 5.612, 16.711], [5.818, 8.822, 22.679], [4.247, 1.183, 18.595], [5.823, 10.255, 21.151], [7.576, 1.164, 20.667], [0.347, 1.475, 18.57], [5.708, 3.768, 17.405], [5.816, 5.007, 21.148], [3.85, 2.82, 17.54], [9.315, 3.574, 22.675], [2.318, 1.13, 22.616], [7.569, 7.67, 22.249], [2.317, 3.571, 22.673], [4.162, 1.33, 12.68], [9.299, 10.36, 19.031], [0.57, 9.139, 20.851], [9.314, 6.381, 22.618], [2.321, 10.255, 21.148], [0.256, 10.997, 16.771], [8.564, 6.817, 15.177], [2.311, 9.647, 16.618], [9.792, 3.491, 13.709], [9.905, 0.625, 14.224], [5.114, 5.644, 14.705], [7.029, 2.212, 16.749], [4.807, 10.804, 16.418]]}, "run_times": ["melt and quench of 2 cells with the learned potential PET-MAD, 64 runs (152 atoms): 2,214 to 6,472 s each on 4 vCPUs (AMD EPYC, Intel Xeon).", "r²SCAN relaxation, 128 runs (152 atoms): 79 to 532 s each on 16 vCPUs (AMD EPYC, Intel Xeon).", "HSE06 single point, 4 runs (152 atoms): 392 to 471 s each on 16 vCPUs (AMD EPYC)."]}